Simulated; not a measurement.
{"title": "Selective deposition: binding and first reactions of HfI₄ [hafnium tetraiodide] on bare Pt(111)", "notation": "A star marks what is bound to the surface.", "series": [{"series": "Selective deposition: HfI₄ [hafnium tetraiodide] on each surface", "what_changes": "the surface"}, {"series": "Selective deposition: each precursor on bare Pt(111)", "what_changes": "the precursor"}], "method": {"slab": "The slab was cut from the bulk crystal, with 4 atomic layers. The lowest 2 are held at the bulk's places. For this record DFT relaxed all but the 32 held atoms of the slab's 64 (Pt₆₄), in a periodic cell of 11.10 by 11.10 Å at 120° (1.07 nm²) that is 25 Å high.", "dft": "Plane-wave PAW DFT, with a cutoff of 570 eV (around which the plane waves fade out), a 3×3 mesh of k-points centred on Γ, Gaussian smearing of 0.2 eV and a dipole correction. Each gas is one molecule in a box, at the same cutoff. Structures were converged on r²SCAN+rVV10's own forces, to 0.03 eV/Å unless a doubt says otherwise, by our optimiser, in which a learned potential only chooses the next point. Each energy is then a single point with a search for lower electronic states, magnetic ones included. The values in optB88-vdW, rev-vdW-DF2 and RPBE are such single points on r²SCAN+rVV10's structures, and not those methods' own minima or saddles. RPBE has no dispersion term, so can put a state that dispersion binds, as it does a large adsorbed molecule, far too high.", "search_for_poses": "Poses of the whole molecule were proposed by the learned potential PET-MAD-S 1.6.0 and another learned potential, from 208 starts and by brief heating. DFT relaxed 6 of the lowest. The bound state is the lowest that stayed whole, of those and of the reactions' own starts, and a lower one may exist.", "search_for_reactions": "The sorts of reaction were chosen by rule, from the molecule's groups and the face's sites. Each was searched with the potential PET-MAD (PET-MAD-S 1.6, learned from r²SCAN without spin), with D3(BJ) added, from many docked starts at a few sites of each kind and from the lowest poses, by climbing from half-made bonds and by driving them. DFT followed the likeliest paths of the likeliest sorts, going by their tops and by how firmly their products are held. A product is its own path's, and a lower one may lie at another site. A saddle has a negative curvature in DFT, and was followed down on both sides. No barrier was searched for between the gas, the bound state and a path's own start. A lower path, or another reaction altogether, may exist.", "states": "All of these are r²SCAN+rVV10's, unless a key names another method. An atom's number is its place in the cell, and a bonded neighbour is any atom within about 1.3 times the sum of the covalent radii, which at a saddle can be a mere contact. Energies count from the surface before the step, with any arriving gas far away. An imaginary wavenumber is from DFT's curvature along a direction that the optimiser's model gave, so its size is a lower limit. Where a molecule has no bound empty level, its LUMO is a state of its box. A d band's centre is taken from 10 eV below the Fermi level to 5 eV above. The dipole is the whole cell's, and is positive where its positive end is on top. Lists of vibrations hold the other atoms still, and so can give a smaller imaginary one. Positions are those of the molecule and the atoms that hold it, with the vacuum along +z."}, "known_errors": ["This method's transition states missed our check against measurements: r²SCAN+rVV10 put 18 of 19, mostly of small molecules on silicon and metals, lower against the gas than experiments do, and was off by 0.38 eV on average (76% of their mean size, or 3.7 decades in a rate at 250 °C), and rev-vdW-DF2 by 0.30 eV (59%). A second check judged r²SCAN+rVV10's mean errors by pass marks that we fixed beforehand. Its measurements are mostly of small molecules, and its desorptions mostly of weakly bound ones, near 200 K. The 55 free-energy barriers to desorption from metals were 22% off, mostly too high, which passes, but is no better than guessing one value for all (rev-vdW-DF2 was 30% off, mostly too low, and misses). Without Au and Ag r²SCAN+rVV10's error is 32%, which would miss. The 31 on bare oxides and graphite were 18% off, which passes (rev-vdW-DF2 was 29% off, and misses). The 20 prefactors of desorption were 1.5 decades off, mostly too high, which only just passes, but is no better than guessing one value for all. The 16 free-energy barriers to a first reaction on metals were 26% off, mostly too low, which misses (rev-vdW-DF2 was 26% off, mostly too low, and misses). The 14 free-energy barriers to a layer's decomposition on metals were 51% off, mostly too high, which misses, and is no better than guessing one value for all (rev-vdW-DF2 was 50% off, and misses). The worst was four times too high, in a perfect layer that left its fragments no free site, and 3 more layers gave no value. The 10 chances that a precursor reacts at a collision were 4.2 decades off, too high in 8, which misses, and is no better than guessing one value for all (rev-vdW-DF2 was 4.0 decades off, too high in 8, and misses). About half of those references are our estimates from the dose that saturates a face, whereas the calculation is for its best site. The 12 chances that H₂ or CH₄ reacts at a collision with a metal were 1.6 decades off, too high in 12, which passes (rev-vdW-DF2 was 1.0 decades off, too high in 10, and passes). The 43 full layers' densities were 27% off, which misses. On metals the outcome was right for 42 of 43 molecules that react on heating, and 18 of 27 that leave whole, which misses. Another 5 of its slowest cases hadn't ended. No rate was checked for a precursor of Mo, Ru or Hf, on a native oxide, or for any precursor on a layer.", "In r²SCAN+rVV10, 39 bound states moved by 0.02 eV on average (1% of the binding), and by 0.2 eV at most. The tops of 34 fastest reactions moved by 0.11 eV (11% of the barrier): four were lower by 0.1 to 0.5 eV, and three were higher, the worst by 0.8 and 1.2 eV. Once a slower reaction's top fell by 0.5 eV, which made it the fastest. Both searches share their potentials and their rules for sites, so they can miss the same path.", "Outside the rates, energies are electronic ones, extrapolated to no smearing, with no zero-point, thermal or entropy terms and no spin–orbit coupling. They hold for this slab and coverage, and the slab's size wasn't varied for this case.", "The face is one ideal slab, without steps, defects or impurities other than any that its description names, and it carries one such molecule in each cell.", "These are calculated steps on ideal slabs, and no forecast of whether or where a film grows, even where the methods agree. A rule that we built on such steps called 22 of 50 published cases of selective deposition rightly (44%), where always saying “no selectivity” gets 25."], "doubts": ["Some of these results are doubtful; see the notes after them."], "binding": {"value": {"quantity": "adsorption energy, which is negative where it binds. With its sign turned it's the barrier to desorption, if none lies in the way of adsorption", "eV": {"r²SCAN+rVV10": -4.39, "optB88-vdW": -3.62, "rev-vdW-DF2": -3.73, "RPBE": -1.37}, "agreement": "The slab's 3 methods with dispersion agree on the sign, and span 0.77 eV, or 18% of r²SCAN+rVV10's value. RPBE, without dispersion, has the same sign as r²SCAN+rVV10."}, "relaxed_poses_above_the_lowest_in_r²SCAN+rVV10_eV": "0.00, 0.02, 0.04, 0.04, 0.08, 0.08. These are the relaxations' own energies, before any search for a lower magnetic state.", "held_by": "3 bonds between its Hf and the face's Pt and 7 bonds between its I and the face's Pt", "shortest_distances_Å": {"its Hf to the face's Pt": 2.58, "its I to the face's Pt": 2.67}, "its_most_stretched_bond": "Hf–I, by 16%", "states": {"the surface alone": {"bonded_neighbours_Å": {"Pt53": "9 Pt at 2.78 to 2.79", "Pt58": "9 Pt at 2.78 to 2.79"}, "bader_charges_e": {"Pt53": -0.05, "Pt58": -0.05}, "work_function_eV": 5.82, "d_band_centres_from_the_fermi_level_eV": {"Pt53": -2.42, "Pt58": -2.42}, "dipole_e_Å": 0.0}, "the free molecule": {"bonded_neighbours_Å": {"Hf65": "I68 2.66, I67 2.66, I69 2.66, I66 2.66"}, "bader_charges_e": {"Hf65": 2.0}, "homo_lumo_gap_eV": {"r²SCAN+rVV10": 3.94}}, "the bound molecule": {"bonded_neighbours_Å": {"Pt53": "Hf65 2.71, 9 Pt at 2.73 to 2.90, I68 3.12", "Pt58": "Hf65 2.58, 9 Pt at 2.75 to 2.88", "Hf65": "Pt58 2.58, Pt53 2.71, Pt54 2.71, I66 2.75, I69 2.91, I68 3.08, I67 3.08"}, "bader_charges_e": {"Pt53": -0.24, "Pt58": -0.35, "Hf65": 1.99, "sum over the atoms from the gas": 1.0}, "work_function_eV": 5.25, "dipole_e_Å": 0.33}}, "vibrations": {"method": "r²SCAN+rVV10, harmonic, with imaginary wavenumbers written as negative", "moving_atoms": "HfI4", "zero_point_energy_less_the_reactants_eV": 0.01, "wavenumbers_per_cm": [188, 136, 115, 114, 104, 97, 84, 73, 60, 58, 46, 46, 36, 21, 17]}, "positions_Å": "Pt49 -0.03 6.39 12.91; Pt53 2.74 6.41 12.76; Pt54 1.37 8.78 12.76; Pt55 -0.02 11.21 12.87; Pt56 4.15 3.99 12.87; Pt57 5.64 6.45 12.84; Pt58 4.21 8.84 12.91; Pt59 2.85 11.27 12.84; Hf65 2.82 8.04 14.92; I66 4.03 8.74 17.29; I67 1.45 10.79 15.14; I68 4.52 5.47 15.14; I69 0.36 6.62 15.55"}, "reactions": [{"sort": "scission of its Hf–I bond", "equation": "HfI₄ → HfI₃* + I*", "reacting_bonds": {"where_the_path's_search_began": "with only the ligand brought to a Pt atom bonded to nine Pt", "bonds_to_break": ["Hf65–I67"], "pairs_that_the_search_drew_together": ["I67–Pt49"]}, "outcome": "One saddle was found on the path. The product has a lower form, which a learned potential found and DFT relaxed, and the way to it wasn't calculated. The reaction energy is that form's.", "doubts": ["Some of these results are doubtful; see the notes after them."], "values": [{"quantity": "barrier, from the bound molecule to the highest saddle", "eV": {"r²SCAN+rVV10": 0.11, "optB88-vdW": 0.07, "rev-vdW-DF2": 0.1, "RPBE": 0.09}, "agreement": "The slab's 3 methods with dispersion span 0.04 eV, or 36% of r²SCAN+rVV10's value."}, {"quantity": "energy of the highest saddle, from the reactants apart", "eV": {"r²SCAN+rVV10": -4.28, "optB88-vdW": -3.54, "rev-vdW-DF2": -3.63, "RPBE": -1.28}, "agreement": "The slab's 3 methods with dispersion agree on the sign, and span 0.74 eV, or 17% of r²SCAN+rVV10's value. RPBE, without dispersion, has the same sign as r²SCAN+rVV10."}, {"quantity": "reaction energy with all the products on the surface, from the reactants apart", "eV": {"r²SCAN+rVV10": -4.69, "optB88-vdW": -3.88, "rev-vdW-DF2": -3.96, "RPBE": -1.57}, "agreement": "The slab's 3 methods with dispersion agree on the sign, and span 0.81 eV, or 17% of r²SCAN+rVV10's value. RPBE, without dispersion, has the same sign as r²SCAN+rVV10."}], "notes": ["Where two minima follow each other on the path, the saddle between them wasn't located. They can differ in conformation or in bonding.", "In the potential, 7 of the 21 paths that were found reached the product with no saddle."], "states": [{"state": "the path's start", "is": "a minimum", "energy_eV": -4.36, "lengths_Å": {"Hf65–I67": 2.92, "I67–Pt49": 2.62}, "other_bonds_since_the_reactants": "Pt50–Hf65, Pt51–I68, Pt57–I66, Pt61–Hf65, Pt62–Hf65, Pt62–I68 and Pt63–I68 formed"}, {"state": "intermediate 1", "is": "a minimum", "energy_eV": -4.39, "lengths_Å": {"Hf65–I67": 3.13, "I67–Pt49": 2.72}, "bonded_neighbours_Å": {"Pt49": "9 Pt at 2.71 to 2.92, I67 2.72", "Hf65": "Pt50 2.58, Pt62 2.64, Pt61 2.79, I69 2.75, I66 2.91, I68 3.03, I67 3.13", "I67": "Pt49 2.72, Pt64 2.77, Pt61 2.95, Hf65 3.13"}, "bader_charges_e": {"Pt49": -0.05, "Hf65": 1.99, "I67": -0.07, "sum over the atoms from the gas": 1.0}, "work_function_eV": 5.24, "dipole_e_Å": 0.34, "other_bonds_since_the_reactants": "Pt50–Hf65, Pt51–I68, Pt57–I66, Pt61–Hf65, Pt61–I67, Pt62–Hf65, Pt63–I68 and Pt64–I67 formed"}, {"state": "the saddle", "is": "a saddle", "energy_eV": -4.28, "lengths_Å": {"Hf65–I67": 4.06, "I67–Pt49": 2.68}, "imaginary_wavenumber_per_cm": 29, "bonded_neighbours_Å": {"Pt49": "I67 2.68, 9 Pt at 2.74 to 2.89", "Hf65": "Pt50 2.57, Pt62 2.62, Pt61 2.73, I69 2.73, I66 2.90, I68 2.94", "I67": "Pt64 2.66, Pt49 2.68, Pt52 3.14"}, "bader_charges_e": {"Pt49": -0.05, "Hf65": 1.99, "I67": 0.02, "sum over the atoms from the gas": 1.05}, "work_function_eV": 5.19, "dipole_e_Å": 0.37, "other_bonds_since_the_reactants": "Pt50–Hf65, Pt51–I68, Pt52–I67, Pt57–I66, Pt61–Hf65, Pt62–Hf65, Pt63–I68 and Pt64–I67 formed"}, {"state": "the path's end", "is": "a minimum", "energy_eV": -4.47, "lengths_Å": {"Hf65–I67": 4.48, "I67–Pt49": 2.77}, "bonded_neighbours_Å": {"Pt49": "9 Pt at 2.73 to 2.86, I67 2.77", "Hf65": "Pt50 2.61, Pt61 2.64, Pt62 2.67, I69 2.73, I68 2.89, I66 2.91", "I67": "Pt52 2.65, Pt64 2.70, Pt49 2.77"}, "bader_charges_e": {"Pt49": -0.05, "Hf65": 2.0, "I67": 0.11, "sum over the atoms from the gas": 1.08}, "work_function_eV": 5.21, "dipole_e_Å": 0.36, "other_bonds_since_the_reactants": "Pt50–Hf65, Pt51–I68, Pt52–I67, Pt57–I66, Pt61–Hf65, Pt62–Hf65 and Pt64–I67 formed"}, {"state": "the settled product", "bonded_neighbours_Å": {"Pt49": "9 Pt at 2.73 to 2.82", "Hf65": "Pt61 2.58, Pt50 2.61, Pt62 2.73, I69 2.72, I68 2.88, I66 2.90", "I67": "Pt64 2.63, Pt63 2.69, Pt52 2.69"}, "bader_charges_e": {"Pt49": -0.05, "Hf65": 1.99, "I67": 0.13}, "work_function_eV": 5.1, "dipole_e_Å": 0.43}], "vibrations_at_its_top": {"method": "r²SCAN+rVV10, harmonic, with imaginary wavenumbers written as negative", "moving_atoms": "HfI4", "zero_point_energy_less_the_reactants_eV": 0.01, "wavenumbers_per_cm": [195, 137, 125, 123, 109, 98, 89, 73, 54, 44, 36, 34, 29, 19, -21]}, "positions_Å": {"the saddle": "Pt49 0.09 6.45 12.85; Pt50 -1.30 8.82 12.91; Pt51 -2.69 11.24 12.86; Pt52 1.47 4.02 12.76; Pt57 -5.52 6.37 12.91; Pt61 -2.74 6.43 12.87; Pt62 -4.20 8.78 12.71; Pt63 -5.54 11.18 12.86; Pt64 -1.39 3.96 12.84; Hf65 -2.84 8.27 14.89; I66 -5.12 6.59 15.55; I67 -0.41 5.02 15.07; I68 -4.11 10.90 15.23; I69 -1.40 8.45 17.20", "the settled product": "Pt49 0.02 6.43 12.79; Pt50 -1.33 8.79 12.86; Pt51 -2.73 11.19 12.89; Pt52 1.49 4.06 12.83; Pt57 -5.56 6.40 12.92; Pt61 -2.78 6.40 12.87; Pt62 -4.16 8.79 12.82; Pt63 -0.02 1.48 12.81; Pt64 -1.50 4.05 12.79; Hf65 -2.67 7.94 14.94; I66 -5.24 6.76 15.57; I67 -0.09 3.23 14.85; I68 -2.49 10.75 15.57; I69 -0.95 6.86 16.75"}, "notes_on_the_results": {"doubts": ["The program warned of the electronic state or energy of the surface before the step (unconfirmed nonmagnetic state).", "The program warned of the electronic state or energy of the path's start (unconfirmed nonmagnetic state).", "The program warned of the electronic state or energy of intermediate 1 (unconfirmed nonmagnetic state).", "The program warned of the electronic state or energy of the saddle (unconfirmed nonmagnetic state).", "The program warned of the electronic state or energy of the path's end (unconfirmed nonmagnetic state).", "The program warned of the electronic state or energy of the settled product (unconfirmed nonmagnetic state)."]}}], "rates": {"about": "Rates are by transition-state theory, from each named method's energies on r²SCAN+rVV10's structures, with a value for each temperature. The spread is the range of the methods' logarithms. rev-vdW-DF2 and optB88-vdW are close kin, so their agreement shows little. Gases are ideal, with their translation, rigid rotation, symmetry number and spin. Calculated vibrations are r²SCAN+rVV10's harmonic ones, of the whole molecule and of the surface's light atoms that it engages. A small imaginary one counts as real, and any under 50 cm⁻¹ is raised to that. Every site is taken to cover 0.2 nm², to match the calculated one, to ignore its neighbours and to trap each molecule that strikes it while it's empty. Desorption follows from that by detailed balance. “At once” marks a constant over kT/h, about 10¹³ s⁻¹, where this theory fails and no spread is given. A reaction's rate is how fast an unreacted site is converted for good, if that were its only reaction. A product can fall back until its by-product leaves, or until a further step uses it up, which is assumed to take a second. Only the time that a site spends unreacted is counted, so a rate can exceed that step's. The rate includes the wait for a molecule, so it can't exceed the collisions, and methods that all reach that limit may still differ on the barrier. Tunnelling, other conformers and a weakly bound molecule's free gliding are left out, so the spread isn't the whole error. These are single steps on an ideal face, and not rates of growth.", "celsius": [150, 250, 350, 450], "gas_pressure_Pa": 10, "log10_collisions_with_a_site_per_second": [4.0, 3.9, 3.9, 3.9], "the_whole_molecule": {"vibrations": "calculated", "entropy_of_adsorption_J_per_mol_K_at_250_C_and_1_bar": -192, "desorption": {"log10_prefactor_per_second_at_250_C": 17.8, "arrhenius_activation_energy_eV_at_250_C": {"r²SCAN+rVV10": 4.28, "rev-vdW-DF2": 3.62, "optB88-vdW": 3.51}, "log10_rate_constant_per_second": {"r²SCAN+rVV10": [-33.3, -23.5, -16.9, -12.1], "rev-vdW-DF2": [-25.4, -17.1, -11.5, -7.5], "optB88-vdW": [-24.0, -16.0, -10.6, -6.7], "spread": [9.3, 7.5, 6.3, 5.4]}}, "log10_share_of_sites_taken_if_it_did_not_react": {"r²SCAN+rVV10": [0.0, 0.0, 0.0, 0.0], "rev-vdW-DF2": [0.0, 0.0, 0.0, 0.0], "optB88-vdW": [0.0, 0.0, 0.0, 0.0], "spread": [0.0, 0.0, 0.0, 0.0]}}, "reactions": [{"equation": "HfI₄ → HfI₃* + I*", "note": "By r²SCAN+rVV10 at 150 °C its product mostly falls back, so its rate rests on the assumed further step, and would be higher if that is quicker, as when its parts move apart on the metal or one of them desorbs.", "vibrations": "calculated", "over_its_transition_state_from_the_bound_molecule": {"log10_prefactor_per_second_at_250_C": 12.1, "arrhenius_activation_energy_eV_at_250_C": {"r²SCAN+rVV10": 0.11, "rev-vdW-DF2": 0.1, "optB88-vdW": 0.07}, "log10_rate_constant_per_second": {"r²SCAN+rVV10": [10.8, 11.1, 11.2, 11.4], "rev-vdW-DF2": [11.0, 11.2, 11.3, 11.5], "optB88-vdW": [11.3, 11.4, 11.5, 11.6], "spread": [0.5, 0.3, 0.3, 0.2]}}, "log10_reverse_rate_constant_per_second": {"r²SCAN+rVV10": [7.6, 8.5, 9.1, 9.6], "rev-vdW-DF2": [8.5, 9.2, 9.7, 10.1], "optB88-vdW": [8.4, 9.2, 9.7, 10.1], "spread": [0.9, 0.7, 0.6, 0.5]}, "log10_rate_of_first_reaching_its_product_per_site_per_second": {"r²SCAN+rVV10": [4.0, 3.9, 3.9, 3.9], "rev-vdW-DF2": [4.0, 3.9, 3.9, 3.9], "optB88-vdW": [4.0, 3.9, 3.9, 3.9], "spread": [0.0, 0.0, 0.0, 0.0]}, "log10_rate_per_site_per_second": {"r²SCAN+rVV10": [3.2, 2.5, 2.1, 1.8], "rev-vdW-DF2": [2.5, 2.0, 1.6, 1.3], "optB88-vdW": [2.8, 2.3, 1.8, 1.6], "spread": [0.7, 0.5, 0.5, 0.5]}}]}, "notes_on_the_results": {"doubts": ["The program warned of the electronic state or energy of the surface alone (unconfirmed nonmagnetic state).", "The program warned of the electronic state or energy of the bound molecule (unconfirmed nonmagnetic state)."]}, "run_times": ["placing of the adsorbate's starts, by geometry alone: 2 s on 4 vCPUs (Intel Xeon).", "relaxations with a learned potential, and not DFT, 2 runs (69 atoms): 1 to 19 s each on one shared H100.", "anneals by molecular dynamics, and relaxations with a learned potential, and not DFT, 2 runs (69 atoms): 12 to 29 s each on one shared H100.", "search for poses with the learned potential PET-MAD-S 1.6.0 and D3 (69 atoms): 562 s on 16 vCPUs (AMD EPYC).", "r²SCAN+rVV10 relaxation, with the learned potential PET-MAD choosing the steps, 8 runs (64 to 69 atoms): 113 to 455 s each on 16 vCPUs (AMD EPYC, Intel Xeon).", "r²SCAN+rVV10 single point, with a search for lower electronic states, 7 runs (64 to 69 atoms): 1,273 to 6,577 s each on 16 vCPUs (AMD EPYC, Intel Xeon).", "r²SCAN+rVV10 relaxation of a molecule in the DFT code, with the learned potential PET-MAD choosing the steps (5 atoms): 31 s on 8 vCPUs (AMD EPYC).", "r²SCAN+rVV10 single point of a molecule in the DFT code, with a search for lower electronic states (5 atoms): 29 s on 8 vCPUs (AMD EPYC).", "search for the step's paths with the learned potential PET-MAD and D3(BJ) (69 atoms): 775 s on 32 vCPUs (AMD EPYC).", "r²SCAN+rVV10 search for saddles and their ends in the DFT code, with the learned potential PET-MAD choosing the steps (69 atoms): 10,387 s on 32 vCPUs (Intel Xeon).", "rev-vdW-DF2 single point, with a search for lower electronic states, 3 runs (64 to 69 atoms): 296 to 403 s each on 16 vCPUs (AMD EPYC).", "optB88-vdW single point, with a search for lower electronic states, 3 runs (64 to 69 atoms): 306 to 1,277 s each on 16 vCPUs (AMD EPYC, Intel Xeon).", "RPBE single point, with a search for lower electronic states, 3 runs (64 to 69 atoms): 272 to 680 s each on 16 vCPUs (AMD EPYC, Intel Xeon).", "rev-vdW-DF2 single point of a molecule in the DFT code, with a search for lower electronic states (5 atoms): 36 s on 8 vCPUs (AMD EPYC).", "optB88-vdW single point of a molecule in the DFT code, with a search for lower electronic states (5 atoms): 32 s on 8 vCPUs (AMD EPYC).", "RPBE single point of a molecule in the DFT code, with a search for lower electronic states (5 atoms): 25 s on 8 vCPUs (AMD EPYC).", "rev-vdW-DF2 single points on 3 structures in the DFT code, with a search for lower electronic states (69 atoms): 3,466 s on 16 vCPUs (Intel Xeon).", "optB88-vdW single points on 3 structures in the DFT code, with a search for lower electronic states (69 atoms): 2,414 s on 16 vCPUs (Intel Xeon).", "RPBE single points on 3 structures in the DFT code, with a search for lower electronic states (69 atoms): 1,632 s on 16 vCPUs (Intel Xeon).", "r²SCAN+rVV10 force constants by finite differences in the DFT code, 3 runs (69 atoms): 1,362 to 3,149 s each on 16 vCPUs (AMD EPYC, Intel Xeon).", "r²SCAN+rVV10 force constants by finite differences in the DFT code (5 atoms): 277 s on 8 vCPUs (Intel Xeon)."]}